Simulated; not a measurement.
{"formula": "Mg3V4(PO4)6", "space_group": "P-1", "property": "orbital make-up of the electronic states", "method": {"name": "r²SCAN+U (U = 1 eV on V), with Löwdin's projections of the states", "program": "our DFT code", "known_error": "In our tests on eleven compounds of Cr to Ni, VASP's U, which acts on other orbitals than our DFT code's, gave the d states 1 to 9 points more of the valence edge, in one made the lowest empty state another band's, and moved the d states' centre up by up to 0.4 eV and the anion's p down by up to 0.6 in the five where those were compared, while another choice of orbitals often changes a share by 10 to 60% of itself."}, "notes": ["Our DFT code projects the states on free atoms' orbitals, made orthogonal by Löwdin's method, and our own script averages over energy, so counts and shares are approximate.", "A shell's centre is the mean energy of the middle 80% of its filled states, over all its element's atoms, and its marks are the means around their 10% and 90% points. Its count includes its share of the bonds, so a formally empty shell has one too.", "What a shell has below the lowest energy that is counted, as in the 2s bands of N, O and F, is left out, so its count can be short.", "Energies are from the valence-band top, and states are counted down to −12 eV. A shell may have gaps between its marks, so its centre is a mean and needn't be a level. Weight in a distant band can pull a mark far out, and the centre too.", "The U lowers the filled states of the shell that it acts on and raises the empty ones, so these figures depend on its size.", "The shares of the highest filled and the lowest empty state are means over any states that are degenerate with them. Those within 0.3 eV can differ, since a flatter band nearby can outweigh that state.", "The rest of the states lies in shells that aren't named, such as most elements' outer s, or in no orbital, as between the atoms. Most metals' empty p shells aren't projected on, so their neighbours' counts and shares take in part of that weight.", "The remaining notes are on the crystal's structure and ground state.", "In our tests on oxides, the gap in r²SCAN with a U missed measured ones by 0.5 eV on average, and was about as often too wide as too narrow.", "r²SCAN+U can choose the wrong magnetic order, or give one to a crystal that really has none."], "caution": "The crystal's structure or ground state is in some doubt; see the notes after the results.", "values": {"filled_shells": {"V 3d": {"electrons_per_atom": 3.1, "centre_eV": -2.15, "lower_mark_eV": -6.9, "upper_mark_eV": -0.1}, "P 3p": {"electrons_per_atom": 1.0, "centre_eV": -6.63, "lower_mark_eV": -7.7, "upper_mark_eV": -3.8}, "O 2p": {"electrons_per_atom": 5.1, "centre_eV": -4.37, "lower_mark_eV": -7.8, "upper_mark_eV": -2.0}}, "shares_within_0.3_eV_of_the_valence_band_top_percent": {"V 3d": 76, "O 2p": 21, "P 3p": 1, "the rest": 2}, "shares_within_0.3_eV_of_the_conduction_band_bottom_percent": {"V 3d": 84, "O 2p": 13, "P 3p": 1, "the rest": 2}, "shares_of_the_highest_filled_state_percent": {"V 3d": 74, "O 2p": 22, "P 3p": 1, "the rest": 3}, "shares_of_the_lowest_empty_state_percent": {"V 3d": 84, "O 2p": 13, "P 3p": 1, "the rest": 2}}, "structure": {"cell": {"a": 6.347, "b": 7.905, "c": 9.33, "alpha": 105.43, "beta": 108.62, "gamma": 101.25}, "sites": [["Mg", "1a", 0, 0, 0], ["Mg", "2i", 0.2797, 0.8109, 0.2894], ["V", "2i", 0.0467, 0.7152, 0.5223], ["V", "2i", 0.3894, 0.4632, 0.1156], ["P", "2i", 0.0869, 0.5903, 0.8335], ["P", "2i", 0.2274, 0.1442, 0.7694], ["P", "2i", 0.3932, 0.2303, 0.3666], ["O", "2i", 0.0144, 0.1811, 0.66], ["O", "2i", 0.0623, 0.541, 0.654], ["O", "2i", 0.1036, 0.7849, 0.9139], ["O", "2i", 0.1238, 0.5427, 0.1636], ["O", "2i", 0.2131, 0.9441, 0.7078], ["O", "2i", 0.2286, 0.1998, 0.9427], ["O", "2i", 0.2438, 0.2797, 0.4609], ["O", "2i", 0.2683, 0.0377, 0.235], ["O", "2i", 0.3079, 0.5401, 0.9191], ["O", "2i", 0.3743, 0.7685, 0.5072], ["O", "2i", 0.4509, 0.3671, 0.2858], ["O", "2i", 0.4571, 0.2622, 0.771]], "relaxed_in": "r²SCAN+U (U = 1 eV on V)", "starting_structure": "a calculated one from the Materials Project"}, "ground_state": {"method": "r²SCAN+U", "program": "our DFT code", "energy_above_hull_meV_per_atom": 0, "magnetic_order": "antiferromagnetic"}, "notes_on_the_results": {"notes": ["The remaining notes are on the crystal's structure and ground state.", "The electrons with a U may settle in several states, and this is the lowest that a search found in this cell."]}, "run_times": {"this_property": ["Our DFT code, r²SCAN+U single point with density of states (74 atoms, 36 k-points, 216-point k-mesh for the density of states, spin-polarised): 8.9 min on 16 vCPUs (AMD EPYC)."]}}